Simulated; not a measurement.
{"formula": "Rb2CuAuO4", "space_group": "Amm2", "property": "band gap", "method": {"name": "HSE06, without phonons or spin–orbit coupling, but for the values that name the coupling", "program": "dft", "known_error": "In our one test on a compound with trivalent Cu, Ag or Au, the mixed-valent AgO, HSE06's gap was a few tenths of an eV narrower than the measured one, though it often overstates other metals' gaps between d levels."}, "notes": ["If this gap lies between the filled and the empty d levels of Au and Cu, HSE06 may overstate it, since in pyrite it sets such levels over 1 eV farther apart than GW does (Zhang and Jiang, 2021, Front. Chem. 9, 747972).", "HSE06's band edges were sought on its k-mesh, at points where the ground state's bands lie at or near their edges, and where its own levels pointed to a narrower gap. So a place that symmetry doesn't fix is usually taken from those bands, and is only rough.", "The change that spin–orbit coupling makes to the gap is from HSE06 made self-consistent with it.", "Coordinates of k are in the reciprocal axes of the conventional cell.", "The remaining notes are on the crystal's structure and ground state.", "r²SCAN binds monovalent Cu in oxides too weakly against divalent Cu and the metal, by about 0.1 eV for each Cu atom in our test against measurement. So it makes Cu₂O unstable against CuO and Cu, though the real one is stable."], "values": {"band_gap_eV": 2.44, "gap_type": "indirect", "valence_top_at": "near k = (0, 0.39, 0)", "conduction_bottom_at": "zone-boundary point k = (0.5, 0, 1)", "least_direct_gap_eV": 2.88, "least_direct_gap_at": "zone-boundary point k = (0.5, 0, 1)", "band_gap_with_spin_orbit_eV": 2.4, "least_direct_gap_with_spin_orbit_eV": 2.77}, "structure": {"cell": {"a": 5.752, "b": 4.782, "c": 12.036}, "sites": [["Rb", "2a", 0, 0, 0], ["Rb", "2b", 0.5, 0, 0.3913], ["Cu", "2a", 0, 0, 0.6953], ["Au", "2b", 0.5, 0, 0.6907], ["O", "4c", 0.2257, 0, 0.5884], ["O", "4c", 0.2343, 0, 0.798]], "relaxed_in": "r²SCAN", "starting_structure": "a calculated one from the Open Quantum Materials Database"}, "ground_state": {"method": "r²SCAN", "program": "dft", "energy_above_hull_meV_per_atom": 12, "band_gap_eV": 0.97, "band_gap_with_spin_orbit_eV": 0.93, "magnetic_order": "none"}, "notes_on_the_results": {"notes": ["In hindsight, the test on AgO probably shows no error of HSE06's."]}, "run_times": {"this_property": ["HSE06 single point with band energies, 2 runs (8 atoms): 11 s (36 k-points, bands at 2 k-points) and 36 s (135 k-points, bands at 8 k-points) on 16 vCPUs (Intel Xeon).", "HSE06+SOC single point with band energies (8 atoms, 36 k-points, bands at 2 k-points): 88 s on 16 vCPUs (Intel Xeon).", "Together these used 36 vCPU-minutes."]}}